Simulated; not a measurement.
{"formula": "CoN2Se2", "space_group": "C2/m", "property": "magnetic ground state among collinear orders", "method": {"name": "r²SCAN+rVV10", "program": "dft", "known_error": "On metals of V to Ni other than oxides and halides in our tests, it told rightly whether a magnet has a net moment or is an antiferromagnet in 82 of 96, made strong magnets' net moments 14% too large on average, and gave moments to 13 of 22 that have no magnetic order. Its competing phases and elements may have used any of our builds. Put on one zero, their energies agreed within 0.13 meV per atom in nine of ten, but about one magnetic run in fifty ended in another state."}, "structure": {"cell": {"a": 5.767, "b": 3.32, "c": 9.955, "beta": 93.82}, "sites": [["Co", "2a", 0, 0, 0], ["N", "4i", 0.0298, 0, 0.4489], ["Se", "4i", 0.3171, 0, 0.862]], "relaxed_in": "r²SCAN+rVV10", "starting_structure": "a calculated one from the Alexandria database"}, "values": {"magnetic_order": "none", "kind_of_order_is_decided_in_this_method": true, "net_moment_μB_per_formula_unit": 0.0}, "ground_state": {"method": "r²SCAN+rVV10", "program": "dft", "energy_above_hull_meV_per_atom": 89}, "notes_on_the_results": {"notes": ["No lower state came from starting with parallel or opposed spins."]}}